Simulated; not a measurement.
{"formula": "Ag3AlS3", "space_group": "P2_1/c", "property": "spin–orbit splittings at the band edges", "method": {"name": "r²SCAN with spin–orbit coupling", "program": "dft", "known_error": "In our tests on 11 semiconductors with no atom heavier than tellurium, r²SCAN's split-off energies were typically 5% under the measured ones (in Carrier and Wei, arXiv:cond-mat/0403409), while its gaps are usually too narrow, and its spin splittings have had only one test against measurement (Sakano et al., arXiv:1205.3005)."}, "notes": ["The bands, and so the gap, were made self-consistent with spin–orbit coupling, with no atom moved.", "The crystal has an inversion, which with time reversal keeps every level twofold, so no band's spins are split.", "Coordinates of k are in the reciprocal axes of the conventional cell.", "The remaining notes are on the crystal's structure and ground state.", "r²SCAN puts Cu's and Ag's filled d levels too high, so such a compound's gap is typically 0.6 to 1.1 eV too narrow, and can close."], "structure": {"cell": {"a": 6.446, "b": 6.67, "c": 13.316, "beta": 92.47}, "sites": [["Ag", "4e", 0.0394, 0.1137, 0.1925], ["Ag", "4e", 0.3172, 0.0553, 0.917], ["Ag", "4e", 0.3456, 0.678, 0.7972], ["Al", "4e", 0.145, 0.5952, 0.0791], ["S", "4e", 0.2104, 0.0606, 0.4316], ["S", "4e", 0.2642, 0.068, 0.7191], ["S", "4e", 0.2673, 0.5948, 0.5863]], "relaxed_in": "r²SCAN", "starting_structure": "a calculated one from the Alexandria database"}, "values": {"r²SCAN_gap_without_the_coupling_eV": 0.87, "r²SCAN_gap_with_the_coupling_eV": 0.86, "valence_top_at": "zone-boundary point k = (0.5, 0, 0)", "conduction_bottom_at": "Γ", "valence_spin_splitting_meV": 0, "valence_spin_splitting_coefficient_α_eV_Å": 0, "conduction_spin_splitting_meV": 0, "conduction_spin_splitting_coefficient_α_eV_Å": 0}, "ground_state": {"method": "r²SCAN", "program": "dft", "energy_above_hull_meV_per_atom": 41, "magnetic_order": "none"}, "notes_on_the_results": {"notes": ["Without the coupling, neither edge is a threefold level that lies clear of the other bands, so no split-off energy is given."]}, "run_times": {"this_property": ["r²SCAN+SOC single point with band energies (28 atoms, 24 k-points, with a search for the band edges over many further k-points): 39 s on 16 vCPUs (AMD EPYC)."]}}